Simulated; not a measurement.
{"formula": "BaSrBiMgO6", "space_group": "F-43m", "property": "band gap", "method": {"name": "HSE06, without phonons or spin–orbit coupling", "program": "dft", "known_error": "In our tests HSE06 and r²SCAN disagreed on which magnets are half-metals, as on Co₂MnSi and Co₂FeSi, and we have no test of one spin's gap against measurement."}, "notes": ["HSE06 exaggerates a metal's splitting of the spins, and can make a half-metal of one that really has no such gap, or no moments.", "The calculation keeps the crystal's symmetry, so it could miss a gap that needs orbitals or charges to order, or atoms to pair.", "The remaining notes are on the crystal's structure and ground state.", "r²SCAN can give a metal moments that are too large, or that the real one lacks, and can choose the wrong order."], "caution": "The crystal's structure or ground state is in some doubt; see the notes after the results.", "values": {"band_gap_eV": 0.0, "gap_of_one_spin_eV": 3.34, "sizes_of_the_largest_moments_within_atomic_spheres_μB": {"O": 0.18}}, "structure": {"cell": {"a": 8.257}, "sites": [["Ba", "4a", 0, 0, 0], ["Sr", "4b", 0.5, 0.5, 0.5], ["Bi", "4c", 0.25, 0.25, 0.25], ["Mg", "4d", 0.75, 0.75, 0.75], ["O", "24g", 0.5012, 0.25, 0.25]], "relaxed_in": "r²SCAN", "starting_structure": "a calculated one from the Alexandria database"}, "ground_state": {"method": "r²SCAN", "program": "dft", "energy_above_hull_meV_per_atom": 94, "band_gap_eV": 0.0, "band_gap_with_spin_orbit_eV": 0.0, "magnetic_order": "ferromagnetic"}, "notes_on_the_results": {"notes": ["It is a half-metal in HSE06: the majority spin has a gap of 3.34 eV, with the Fermi level about 0.6 eV above the gap's lower edge.", "In r²SCAN it is a half-metal too.", "The remaining notes are on the crystal's structure and ground state.", "The crystal's carriers and moments are those of holes in its anions' p bands. A functional without exact exchange spreads such holes too far, and so can a hybrid on the same symmetric structure. A real crystal would probably trap them, on single anions or in bonds between two, and not be a magnetic metal."]}, "run_times": {"this_property": ["HSE06 single point with band energies (10 atoms, 5×5×5 k-mesh, bands at 5 k-points, spin-polarised): 42 s on 16 vCPUs (AMD EPYC)."]}}